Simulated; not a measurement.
{"formula": "SrIrO3", "space_group": "Pnma", "property": "vacancy", "of": {"defect": "O vacancy", "site": ["O", "8d", 0.208, 0.5385, 0.7078], "charge": 0}, "method": {"name": "r²SCAN supercell, relaxed in a fixed cell", "program": "dft", "known_error": "In 25 pure metals the vacancy's energy was 0.3 eV from the measured one on average and up to 1.1 eV off, and O's in twelve oxides 0.8 eV and up to 1.9; no alloy or metallic compound was checked, and of magnetic compounds only two oxides, whose O vacancies were 0.3 and 0.9 eV too high."}, "notes": ["It is in a ferromagnetic supercell of 80 atoms that repeats every 11.2 Å.", "In the compound the chemical potential of O is at most its element's, and wherever it is lower, the vacancy costs less by as much.", "An element's sites are numbered in the order in which the structure lists them.", "The values leave out spin–orbit coupling.", "The remaining notes are on the crystal's structure and ground state.", "A real form can lie above another if it is made at high pressure or temperature. DFT can also misrank two forms, as r²SCAN puts rutile above anatase, and hcp Co above bcc.", "Without a U, r²SCAN can turn an insulating oxide or halide with moments into a metal.", "r²SCAN can give a metal moments that are too large, or that the real one lacks, and can choose the wrong order."], "caution": "The crystal's structure or ground state is in some doubt; see the notes after the results.", "structure": {"cell": {"a": 5.594, "b": 7.883, "c": 5.581}, "sites": [["Sr", "4c", 0.0381, 0.25, 0.4932], ["Ir", "4a", 0, 0, 0], ["O", "4c", 0.4874, 0.25, 0.5751], ["O", "8d", 0.208, 0.5385, 0.7078]], "relaxed_in": "r²SCAN", "starting_structure": "a calculated one from the Materials Project"}, "values": {"formation_energy_with_its_atom_put_in_its_element_eV": 3.43, "the_same_with_no_atom_moved_eV": 3.76, "element_as": "O₂ molecules", "change_of_net_moment_muB": 0.0}, "ground_state": {"method": "r²SCAN", "program": "dft", "energy_above_hull_meV_per_atom": 50, "magnetic_order": "ferromagnetic"}, "notes_on_the_results": {"notes": ["Of the sites that DFT relaxed, the cheapest is O2.", "Relaxing moves the nearest atoms: 2 Ir by 0.13 Å inwards on average.", "A learned potential (PET-OMat) gave DFT its first guesses, and found no other low minimum by pushing the atoms around this vacancy. Also relaxed: O1, at the same energy (its largest move is Ir's 0.13 Å).", "The remaining notes are on the crystal's structure and ground state.", "The crystal lies 50 meV per atom above another structure of this formula, one built by analogy with a form of CaIrO₃, in space group Cmcm.", "The moments vanish in a run with spin–orbit coupling, so the magnetic order that is given may exist only without it."]}, "run_times": {"this_property": ["The learned potential PET-OMat, relaxations of a supercell with a vacancy (79 atoms, 2 defect positions): 58 s on 16 vCPUs (AMD EPYC).", "r²SCAN relaxation in a fixed cell, 3 runs (16 k-points, spin-polarised): from 2.1 min (79 atoms, 5 steps) to 7.7 min (79 atoms, 6 steps) on 16 vCPUs, summing to 13 min.", "r²SCAN single point, 4 runs (spin-polarised): from 22 s (20 atoms, 64 k-points) to 4.2 min (79 atoms, 16 k-points) on 4 vCPUs, summing to 10 min.", "r²SCAN single point (79 atoms, 144 k-points, spin-polarised): 7.3 min on 32 vCPUs (AMD EPYC).", "r²SCAN single point (79 atoms, 144 k-points, spin-polarised): 15 s on one H100 GPU.", "Together these used 8.4 vCPU-hours and 15 s of an H100.", "Its runs, timed or not, include those on the perfect crystal, but not any shared ones behind its element's energy."]}}